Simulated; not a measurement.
{"formula": "Rb2CuCl3", "space_group": "Pnma", "property": "electric field gradients and quadrupole couplings", "method": {"name": "r²SCAN+rVV10", "program": "dft", "known_error": "In our tests on 74 crystals, 83 quadrupole couplings of various elements lay typically 10% from the measured ones, and within 25% four times in five, though small ones can be far off."}, "notes": ["The gradients are for atoms at rest. Vzz is the tensor's principal value of largest size. A coupling is the size of eQVzz/h, for the isotope's tabulated quadrupole moment Q (Stone, IAEA, INDC(NDS)-0833, 2021). A site's number counts its element's sites in the structure's order.", "The remaining notes are on the crystal's structure and ground state.", "r²SCAN binds monovalent Cu in halides too weakly against divalent Cu and the metal, by 0.3 to 0.5 eV for each Cu atom in our tests against measurement. So it makes the real CuCl, CuBr and CuI unstable, and halides with less Cu too stable.", "r²SCAN+rVV10 puts Cu's and Ag's filled d levels too high, so such a compound's gap is typically 1 to 2 eV too narrow, and can close."], "caution": "Some of these results are doubtful; see the notes after them.", "values": {"sites": {"Rb1": {"Vzz_1e21_V_per_m2": 3.98, "asymmetry": 0.89, "isotope": "87Rb", "quadrupole_coupling_size_MHz": 12.8, "highest_NQR_line_MHz": 7.21}, "Rb2": {"Vzz_1e21_V_per_m2": 1.05, "asymmetry": 0.57, "isotope": "87Rb", "quadrupole_coupling_size_MHz": 3.38, "highest_NQR_line_MHz": 1.78}, "Cu": {"Vzz_1e21_V_per_m2": 2.04, "asymmetry": 0.94, "Vzz_axis": "at 55° to its shortest bond (to Cl)", "isotope": "63Cu", "quadrupole_coupling_size_MHz": 10.9, "highest_NQR_line_MHz": 6.18}, "Cl1": {"Vzz_1e21_V_per_m2": 6.8, "asymmetry": 0.2, "isotope": "35Cl", "quadrupole_coupling_size_MHz": 13.4, "highest_NQR_line_MHz": 6.77}, "Cl2": {"Vzz_1e21_V_per_m2": 9.4, "asymmetry": 0.5, "isotope": "35Cl", "quadrupole_coupling_size_MHz": 18.6, "highest_NQR_line_MHz": 9.65}, "Cl3": {"Vzz_1e21_V_per_m2": 6.82, "asymmetry": 0.31, "isotope": "35Cl", "quadrupole_coupling_size_MHz": 13.5, "highest_NQR_line_MHz": 6.84}}}, "structure": {"cell": {"a": 12.412, "b": 4.136, "c": 12.903}, "sites": [["Rb", "4c", 0.0141, 0.25, 0.1727], ["Rb", "4c", 0.1718, 0.25, 0.5273], ["Cu", "4c", 0.2559, 0.25, 0.8088], ["Cl", "4c", 0.1401, 0.25, 0.9501], ["Cl", "4c", 0.274, 0.25, 0.2223], ["Cl", "4c", 0.4353, 0.25, 0.8607]], "relaxed_in": "r²SCAN+rVV10", "starting_structure": "a calculated one from the Materials Project"}, "ground_state": {"method": "r²SCAN+rVV10", "program": "dft", "energy_above_hull_meV_per_atom": 5, "magnetic_order": "none"}, "notes_on_the_results": {"notes": ["By Löwdin's projections, Cu's d orbitals hold 9.91 electrons, and dxy + dx²−y² − (dxz + dyz)/2 − dz² is 0.00, with z along the axis of Vzz. These counts move charge from anions to cations, so they compare only between sites with like neighbours, and to about 0.03 electron. A positive imbalance makes Vzz more positive, but uneven p orbitals, which aren't counted, often outweigh it.", "Where the asymmetry is near 1, Vzz's sign and axis say little."]}, "run_times": {"this_property": ["r²SCAN+rVV10 single point with electric field gradients (24 atoms, 81 k-points): 18 s on 16 vCPUs (AMD EPYC).", "r²SCAN+rVV10 single point (24 atoms, 81 k-points): 24 s on 16 vCPUs (AMD EPYC).", "Together these used 11 vCPU-minutes."]}}